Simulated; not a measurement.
{"material": "YB₁₂ on Ga₂AsP(001)", "family": "metallic compounds on III–V and II–VI semiconductors", "design": {"semiconductor": "Ga2AsP", "face": "(001)", "contact": "YB12"}, "name": "YB₁₂ on Ga₂AsP(001)", "semiconductor": "Ga2AsP", "semiconductor_face": "(001)", "contact": "YB12", "contact_structure": "relaxed from COD 2310102", "contact_space_group": "Fm-3m", "spin": "none, so any magnetic order is left out", "terminating_element": null, "segregated_element": null, "method": "Periodic cells of alternating semiconductor and contact, each with two interfaces and its own orientation of the contact, which takes the strain. The learned potential PET-MAD chose each cell's endings and arrangement. Our DFT code then relaxed all but the semiconductor's middle in r²SCAN (PAW, 480 eV). A barrier joins r²SCAN's Fermi level to the bulk's HSE06 band edges through the electrostatic potential in that middle, with spin–orbit coupling in the valence edge. It and the interface energy are means of the cell's two interfaces. The interface energy is against the bulk semiconductor and the strained contact, whose strain energy is the learned potential's, at the chemical potentials given, which are in the middle of any range that is left free, and against the pure element for any added atoms. That with no reservoir has each cell at the potentials that favour it least, of those that the two crystals allow with the difference between the two mixed elements held as given. A relaxation has settled once its forces are under 0.12 eV/Å and the next step promises under 0.03 eV, or once they are under 0.35 eV/Å and two steps have gained under 0.03 eV.", "check_against_measurements": {"summary": "This method failed its comparison with measurements on such contacts. Against 47 published barriers of cleanly laid contacts on III–V crystals, nearly all pure metals and two on an antimony-covered face, it was 0.30 eV off (root mean square), and 0.19 eV too low on average. The difference between two contacts on one crystal was 0.22 eV off, which is worse than the 0.17 eV of predicting none, though the difference between two semiconductors under one metal did beat that. These compounds, the ordered alloys and interface energies are unchecked. So these values are this method's, and aren't known to be a real contact's.", "properties": {}}, "notes": ["arsenic's chemical potential is against its layers as r²SCAN relaxed them, which lie much further apart than in grey arsenic", "every interface is clean and at 0 K; the search lets the outer 3 to 4 Å of each crystal mix, which for a reactive metal can take up most or all of the contact, as that may be only 11 Å thick", "the search is short and can miss the lowest arrangement, and the barriers have no image lowering or band bending", "the k-mesh is shifted to leave out the zone's centre, so states at a band's very edge aren't sampled; a negative barrier means that the Fermi level lies in the band, and its size is rough", "VASP supplied the band edges' small steps from the k-mesh to the true extrema, and the spin–orbit shift", "the two mixed elements' chemical potentials differ as the energies of formation of GaAs and GaP do, or as nearly as the contact allows", "Ga₂AsP is an ordered crystal, which stands for the alloy with equal parts"], "caution": "Some of these results are doubtful; see the notes after them.", "electron_barrier_eV": 0.78, "hole_barrier_eV": 1.02, "hse06_band_gap_eV": 1.81, "interface_energy_J_per_m2": 1.4, "interface_energy_with_no_reservoir_J_per_m2": 2.14, "values_are": "means over the cells", "cells_without_a_result": 0, "barrier_standard_error_eV": 0.22, "barrier_standard_error_is": "from the difference between a cell's two interfaces", "chemical_potentials_against_the_elements_eV": {"Ga": -0.44, "As": -0.44, "P": -0.59, "Y": -1.74, "B": -0.14}, "cells": [{"contact_face": "(111)", "contact_strains_percent": [5.0, 1.0], "area_angstrom2": 77.2, "formula": "As25B126Ga44P26Y14", "electron_barrier_eV": 0.93, "hole_barrier_eV": 0.88, "interface_energy_J_per_m2": 1.42, "rough_electron_barriers_at_the_semiconductors_upper_and_lower_faces_from_the_field_in_its_middle_eV": [1.36, 0.5], "k_mesh": [6, 2, 1], "largest_force_eV_per_angstrom": 0.098, "relaxation_settled": true, "thickest_mixed_layer_angstrom": 1.3, "contact_atoms": 140, "contact_atoms_over_3.6_angstrom_from_the_semiconductors": 98, "structure_from_the_learned_potential": {"lattice_angstrom": [[3.93, 3.931, 0.0], [-11.791, 7.861, 0.0], [-2.945, -0.884, 42.933]], "species": ["B", "B", "B", "B", "B", "B", "B", "B", "B", "B", "B", "B", "B", "B", "B", "B", "B", "B", "B", "B", "B", "B", "B", "B", "B", "B", "B", "Y", "Y", "Y", "B", "B", "B", "B", "B", "B", "B", "B", "B", "Y", "P", "P", "P", "P", "P", "P", "Ga", "Ga", "Ga", "Ga", "Ga", "As", "As", "As", "As", "As", "Ga", "Ga", "Ga", "Ga", "Ga", "P", "P", "P", "P", "P", "Ga", "Ga", "Ga", "Ga", "Ga", "As", "As", "As", "As", "As", "Ga", "Ga", "Ga", "Ga", "Ga", "P", "P", "P", "P", "P", "Ga", "Ga", "Ga", "Ga", "Ga", "As", "As", "As", "As", "As", "Ga", "Ga", "Ga", "Ga", "Ga", "P", "P", "P", "P", "P", "Ga", "Ga", "Ga", "Ga", "Ga", "As", "As", "As", "As", "As", "Ga", "Ga", "Ga", "Ga", "Ga", "P", "P", "P", "P", "P", "Ga", "Ga", "Ga", "Ga", "Y", "As", "As", "As", "As", "As", "B", "B", "B", "B", "B", "B", "B", "B", "B", "Y", "Y", "Y", "B", "B", "B", "B", "B", "B", "B", "B", "B", "B", "B", "B", "B", "B", "B", "B", "B", "B", "B", "B", "B", "B", "B", "B", "B", "B", "B", "B", "B", "B", "B", "B", "B", "B", "B", "B", "Y", "Y", "Y", "B", "B", "B", "B", "B", "B", "B", "B", "B", "B", "B", "B", "B", "B", "B", "B", "B", "B", "B", "B", "B", "B", "B", "B", "B", "B", "B", "B", "B", "B", "B", "B", "B", "B", "B", "B", "Y", "Y", "Y", "B", "B", "B", "B", "B", "B", "B", "B", "B"], "cartesian_positions_angstrom": [[-1.083, 5.546, -17.269], [-6.245, 6.941, -17.288], [-8.808, 10.907, -17.226], [-2.348, 4.281, -17.236], [-7.517, 5.658, -17.278], [-11.461, 8.251, -17.188], [-9.714, 7.806, -17.24], [-4.505, 6.483, -17.226], [-5.368, 10.032, -17.229], [-0.139, 2.15, -17.211], [0.761, 5.181, -17.195], [-6.706, 8.703, -17.231], [-4.102, 4.776, -17.16], [-8.413, 9.131, -17.214], [-1.868, 2.537, -17.167], [1.202, 3.459, -17.181], [-3.2, 7.777, -17.166], [-1.485, 7.317, -17.104], [-0.231, 6.038, -15.832], [-5.222, 7.306, -15.814], [-5.73, 9.031, -15.782], [-9.125, 9.928, -15.749], [-4.011, 8.655, -15.79], [0.869, 2.397, -15.745], [-2.685, 3.254, -15.704], [-10.362, 8.522, -15.716], [-4.437, 3.871, -15.631], [2.601, 4.736, -15.156], [-8.005, 7.441, -15.166], [-2.91, 6.108, -15.056], [-0.611, 4.687, -14.993], [-6.738, 5.207, -14.758], [0.086, 3.226, -14.481], [-8.056, 10.236, -14.368], [-5.615, 6.475, -14.363], [-1.628, 3.54, -14.342], [-5.226, 4.75, -14.266], [-10.559, 7.455, -14.327], [-6.434, 9.562, -14.335], [0.098, 6.371, -13.315], [-5.922, 8.017, -12.992], [1.118, 3.752, -12.926], [-1.942, 7.902, -12.572], [-9.009, 10.315, -12.704], [-9.82, 8.14, -12.569], [-2.09, 4.335, -12.509], [-4.038, 7.996, -11.451], [-7.705, 7.784, -11.367], [-4.063, 4.163, -11.016], [-7.676, 11.57, -11.076], [-0.273, 3.884, -11.058], [-7.871, 5.9, -9.846], [-0.001, 5.944, -9.745], [-3.96, 6.14, -9.762], [-0.08, 1.862, -9.756], [-7.754, 9.641, -9.678], [-9.823, 9.786, -8.346], [-5.931, 5.928, -8.335], [-1.98, 5.953, -8.31], [-1.988, 1.942, -8.254], [-5.831, 9.801, -8.257], [-9.824, 7.852, -6.965], [-5.892, 3.968, -6.974], [-5.884, 7.845, -6.942], [1.955, 3.889, -6.976], [-1.975, 3.953, -6.985], [-7.861, 7.862, -5.61], [-3.93, 3.931, -5.61], [-3.93, 7.862, -5.61], [0.0, 0.0, -5.61], [0.0, 3.931, -5.61], [-7.861, 9.827, -4.171], [-3.93, 5.896, -4.171], [-7.861, 5.896, -4.171], [0.0, 1.965, -4.171], [0.0, 5.896, -4.171], [-9.826, 9.827, -2.731], [-5.896, 5.896, -2.731], [-5.896, 9.827, -2.731], [-1.965, 1.965, -2.731], [-1.965, 5.896, -2.731], [-9.826, 7.862, -1.39], [-5.896, 3.931, -1.39], [-5.896, 7.862, -1.39], [1.965, 3.931, -1.39], [-1.965, 3.931, -1.39], [-7.861, 7.862, -0.048], [-3.93, 3.931, -0.048], [-3.93, 7.862, -0.048], [0.0, 0.0, -0.048], [0.0, 3.931, -0.048], [-7.861, 9.827, 1.39], [-3.93, 5.896, 1.39], [-7.861, 5.896, 1.39], [0.0, 1.965, 1.39], [0.0, 5.896, 1.39], [-9.826, 9.827, 2.83], [-5.896, 5.896, 2.83], [-5.896, 9.827, 2.83], [-1.965, 1.965, 2.83], [-1.965, 5.896, 2.83], [-9.826, 7.862, 4.172], [-5.896, 3.931, 4.172], [-5.896, 7.862, 4.172], [1.965, 3.931, 4.172], [-1.965, 3.931, 4.172], [-7.861, 7.862, 5.513], [-3.93, 3.931, 5.513], [-3.93, 7.862, 5.513], [0.0, 0.0, 5.513], [0.0, 3.931, 5.513], [-7.903, 9.84, 6.892], [-3.913, 5.893, 6.994], [-7.817, 5.859, 6.925], [-0.046, 1.986, 6.95], [0.005, 5.904, 7.006], [-5.91, 9.782, 8.235], [1.931, 2.091, 8.338], [-5.889, 5.842, 8.428], [-1.954, 5.919, 8.48], [-1.954, 1.953, 8.483], [-9.788, 7.872, 9.396], [-5.958, 7.86, 9.687], [-1.947, 3.946, 9.862], [2.04, 3.934, 9.86], [-5.873, 3.939, 9.904], [-8.019, 7.704, 10.884], [-4.031, 7.897, 11.093], [0.054, 4.112, 11.151], [-3.841, 4.028, 11.322], [-7.413, 11.331, 11.496], [-8.709, 5.882, 12.385], [0.476, 2.05, 12.572], [-4.297, 6.06, 12.626], [-8.829, 9.277, 12.726], [0.17, 5.937, 12.842], [-0.358, 1.161, 14.24], [-2.185, 1.493, 14.261], [-3.125, 6.685, 14.266], [-1.427, 6.277, 14.296], [-8.168, 6.384, 14.282], [-8.569, 8.118, 14.381], [2.368, 3.868, 14.534], [-6.973, 7.541, 14.623], [-2.67, 5.132, 14.663], [-5.653, 5.136, 14.983], [-0.374, 3.806, 15.036], [-6.967, 10.369, 15.033], [-3.94, 7.491, 15.595], [-4.512, 9.26, 15.619], [-5.7, 7.881, 15.629], [0.692, 1.406, 15.647], [-3.112, 3.913, 15.691], [2.038, 2.673, 15.684], [-0.536, 6.658, 15.713], [-2.745, 2.178, 15.714], [-9.339, 8.789, 15.71], [-11.32, 8.189, 17.079], [-7.372, 5.584, 17.077], [-8.665, 10.846, 17.095], [-6.112, 6.863, 17.096], [-4.358, 6.44, 17.058], [-0.839, 5.57, 17.141], [-2.122, 4.305, 17.151], [-3.932, 4.719, 17.105], [-6.53, 8.654, 17.107], [-1.698, 2.534, 17.14], [-3.02, 7.734, 17.144], [-8.25, 9.085, 17.134], [-5.207, 9.973, 17.141], [0.008, 2.103, 17.156], [-9.554, 7.761, 17.166], [1.349, 3.429, 17.178], [0.924, 5.137, 17.194], [-1.308, 7.323, 17.186], [-5.058, 7.197, 18.553], [0.143, 5.906, 18.613], [-10.35, 8.52, 18.577], [-3.775, 8.544, 18.564], [-2.452, 3.263, 18.606], [-9.017, 9.84, 18.574], [-5.532, 8.948, 18.583], [-4.2, 3.737, 18.611], [1.019, 2.409, 18.614], [-2.606, 6.04, 19.281], [2.636, 4.73, 19.288], [-7.847, 7.343, 19.257], [-5.371, 6.196, 19.946], [-0.162, 4.892, 19.991], [-10.64, 7.507, 19.952], [-6.696, 4.909, 19.96], [-1.446, 3.559, 19.988], [-8.008, 10.134, 19.955], [-4.93, 4.441, 19.986], [0.316, 3.137, 19.986], [-6.246, 9.675, 19.958], [-4.333, 6.48, 21.391], [0.909, 5.173, 21.42], [-9.569, 7.791, 21.37], [-3.058, 7.753, 21.384], [-1.754, 2.514, 21.423], [-8.3, 9.063, 21.372], [-1.286, 7.338, 21.452], [0.018, 2.098, 21.438], [-6.535, 8.638, 21.411], [-3.903, 4.712, 21.452], [1.334, 3.402, 21.447], [-5.225, 9.942, 21.431], [-6.114, 6.923, 21.415], [-0.866, 5.625, 21.467], [-11.344, 8.24, 21.437], [-7.44, 5.588, 21.455], [-2.188, 4.29, 21.461], [-8.74, 10.835, 21.447], [-6.027, 4.171, 22.88], [-0.75, 2.863, 22.886], [-7.303, 9.417, 22.845], [-4.684, 5.479, 22.877], [0.577, 4.168, 22.892], [-9.911, 6.811, 22.851], [-6.423, 5.937, 22.892], [-1.183, 4.62, 22.92], [-7.728, 11.174, 22.888], [-3.519, 2.99, 23.598], [-10.045, 9.558, 23.567], [-4.817, 8.238, 23.575], [-2.418, 7.083, 24.271], [-1.024, 1.857, 24.27], [-7.6, 8.41, 24.228], [-3.693, 5.773, 24.271], [1.596, 4.464, 24.274], [-8.902, 7.115, 24.226], [-1.912, 5.346, 24.288], [3.354, 4.034, 24.255], [-7.139, 6.653, 24.263]]}, "structure_relaxed_in_r2scan": {"lattice_angstrom": [[3.93, 3.931, 0.0], [-11.791, 7.861, 0.0], [-2.928, -0.954, 42.909]], "species": ["B", "B", "B", "B", "B", "B", "B", "B", "B", "B", "B", "B", "B", "B", "B", "B", "B", "B", "B", "B", "B", "B", "B", "B", "B", "B", "B", "Y", "Y", "Y", "B", "B", "B", "B", "B", "B", "B", "B", "B", "Y", "P", "P", "P", "P", "P", "P", "Ga", "Ga", "Ga", "Ga", "Ga", "As", "As", "As", "As", "As", "Ga", "Ga", "Ga", "Ga", "Ga", "P", "P", "P", "P", "P", "Ga", "Ga", "Ga", "Ga", "Ga", "As", "As", "As", "As", "As", "Ga", "Ga", "Ga", "Ga", "Ga", "P", "P", "P", "P", "P", "Ga", "Ga", "Ga", "Ga", "Ga", "As", "As", "As", "As", "As", "Ga", "Ga", "Ga", "Ga", "Ga", "P", "P", "P", "P", "P", "Ga", "Ga", "Ga", "Ga", "Ga", "As", "As", "As", "As", "As", "Ga", "Ga", "Ga", "Ga", "Ga", "P", "P", "P", "P", "P", "Ga", "Ga", "Ga", "Ga", "Y", "As", "As", "As", "As", "As", "B", "B", "B", "B", "B", "B", "B", "B", "B", "Y", "Y", "Y", "B", "B", "B", "B", "B", "B", "B", "B", "B", "B", "B", "B", "B", "B", "B", "B", "B", "B", "B", "B", "B", "B", "B", "B", "B", "B", "B", "B", "B", "B", "B", "B", "B", "B", "B", "B", "Y", "Y", "Y", "B", "B", "B", "B", "B", "B", "B", "B", "B", "B", "B", "B", "B", "B", "B", "B", "B", "B", "B", "B", "B", "B", "B", "B", "B", "B", "B", "B", "B", "B", "B", "B", "B", "B", "B", "B", "Y", "Y", "Y", "B", "B", "B", "B", "B", "B", "B", "B", "B"], "cartesian_positions_angstrom": [[-1.1, 5.602, -17.218], [-6.249, 7.013, -17.262], [-8.829, 10.97, -17.194], [-2.349, 4.344, -17.207], [-7.525, 5.723, -17.255], [-11.46, 8.317, -17.166], [-9.715, 7.868, -17.226], [-4.504, 6.554, -17.196], [-5.365, 10.098, -17.2], [-0.146, 2.216, -17.182], [0.756, 5.244, -17.226], [-6.711, 8.77, -17.216], [-4.102, 4.846, -17.126], [-8.415, 9.196, -17.202], [-1.884, 2.594, -17.139], [1.183, 3.529, -17.2], [-3.204, 7.845, -17.155], [-1.492, 7.385, -17.076], [-0.201, 6.11, -15.806], [-5.235, 7.377, -15.796], [-5.736, 9.094, -15.766], [-9.123, 9.975, -15.732], [-4.009, 8.724, -15.77], [0.875, 2.481, -15.743], [-2.695, 3.31, -15.688], [-10.369, 8.587, -15.709], [-4.441, 3.929, -15.623], [2.598, 4.779, -15.149], [-7.997, 7.51, -15.144], [-2.917, 6.171, -14.995], [-0.654, 4.741, -15.043], [-6.73, 5.244, -14.716], [0.074, 3.285, -14.472], [-8.064, 10.291, -14.357], [-5.607, 6.526, -14.35], [-1.648, 3.598, -14.32], [-5.208, 4.808, -14.234], [-10.574, 7.507, -14.33], [-6.427, 9.624, -14.306], [0.143, 6.367, -13.266], [-5.908, 8.067, -12.97], [1.095, 3.772, -12.909], [-1.952, 7.879, -12.591], [-9.035, 10.336, -12.708], [-9.821, 8.176, -12.547], [-2.12, 4.405, -12.492], [-4.033, 8.009, -11.438], [-7.699, 7.797, -11.364], [-4.104, 4.178, -10.998], [-7.665, 11.551, -11.067], [-0.334, 3.847, -11.059], [-7.853, 5.912, -9.824], [-0.005, 5.928, -9.759], [-3.949, 6.152, -9.738], [-0.073, 1.834, -9.744], [-7.762, 9.632, -9.653], [-9.824, 9.778, -8.33], [-5.917, 5.928, -8.319], [-1.967, 5.942, -8.303], [-1.998, 1.932, -8.266], [-5.824, 9.793, -8.254], [-9.825, 7.843, -6.954], [-5.891, 3.963, -6.964], [-5.882, 7.846, -6.928], [1.954, 3.888, -6.966], [-1.974, 3.942, -6.979], [-7.861, 7.862, -5.61], [-3.93, 3.931, -5.61], [-3.93, 7.862, -5.61], [0.0, 0.0, -5.61], [0.0, 3.931, -5.61], [-7.861, 9.827, -4.171], [-3.93, 5.896, -4.171], [-7.861, 5.896, -4.171], [0.0, 1.965, -4.171], [0.0, 5.896, -4.171], [-9.826, 9.827, -2.731], [-5.896, 5.896, -2.731], [-5.896, 9.827, -2.731], [-1.965, 1.965, -2.731], [-1.965, 5.896, -2.731], [-9.826, 7.862, -1.39], [-5.896, 3.931, -1.39], [-5.896, 7.862, -1.39], [1.965, 3.931, -1.39], [-1.965, 3.931, -1.39], [-7.861, 7.862, -0.048], [-3.93, 3.931, -0.048], [-3.93, 7.862, -0.048], [0.0, 0.0, -0.048], [0.0, 3.931, -0.048], [-7.861, 9.827, 1.39], [-3.93, 5.896, 1.39], [-7.861, 5.896, 1.39], [0.0, 1.965, 1.39], [0.0, 5.896, 1.39], [-9.826, 9.827, 2.83], [-5.896, 5.896, 2.83], [-5.896, 9.827, 2.83], [-1.965, 1.965, 2.83], [-1.965, 5.896, 2.83], [-9.826, 7.862, 4.172], [-5.896, 3.931, 4.172], [-5.896, 7.862, 4.172], [1.965, 3.931, 4.172], [-1.965, 3.931, 4.172], [-7.861, 7.862, 5.513], [-3.93, 3.931, 5.513], [-3.93, 7.862, 5.513], [0.0, 0.0, 5.513], [0.0, 3.931, 5.513], [-7.908, 9.835, 6.892], [-3.915, 5.893, 6.982], [-7.83, 5.864, 6.922], [-0.036, 1.983, 6.941], [0.006, 5.903, 6.993], [-5.922, 9.771, 8.252], [1.931, 2.062, 8.352], [-5.894, 5.842, 8.423], [-1.955, 5.93, 8.471], [-1.949, 1.967, 8.465], [-9.822, 7.85, 9.421], [-5.962, 7.854, 9.676], [-1.949, 3.95, 9.834], [2.045, 3.944, 9.825], [-5.873, 3.939, 9.886], [-8.023, 7.662, 10.867], [-4.04, 7.894, 11.076], [0.056, 4.148, 11.092], [-3.846, 4.045, 11.289], [-7.492, 11.459, 11.542], [-8.748, 5.879, 12.378], [0.534, 2.16, 12.611], [-4.319, 6.051, 12.593], [-8.794, 9.263, 12.685], [0.196, 5.952, 12.799], [-0.321, 1.152, 14.227], [-2.15, 1.501, 14.245], [-3.139, 6.678, 14.252], [-1.432, 6.26, 14.291], [-8.147, 6.361, 14.295], [-8.542, 8.13, 14.375], [2.414, 3.843, 14.456], [-6.963, 7.517, 14.61], [-2.67, 5.126, 14.652], [-5.652, 5.148, 14.95], [-0.351, 3.837, 14.96], [-6.972, 10.37, 14.99], [-3.957, 7.472, 15.583], [-4.497, 9.239, 15.637], [-5.706, 7.868, 15.643], [0.713, 1.416, 15.647], [-3.115, 3.926, 15.7], [2.069, 2.691, 15.671], [-0.522, 6.62, 15.704], [-2.732, 2.187, 15.687], [-9.321, 8.799, 15.688], [-11.321, 8.21, 17.08], [-7.4, 5.606, 17.11], [-8.676, 10.855, 17.098], [-6.116, 6.882, 17.121], [-4.353, 6.459, 17.069], [-0.846, 5.616, 17.176], [-2.137, 4.326, 17.164], [-3.933, 4.736, 17.119], [-6.523, 8.68, 17.088], [-1.702, 2.557, 17.104], [-3.016, 7.774, 17.075], [-8.251, 9.1, 17.115], [-5.228, 9.982, 17.116], [0.006, 2.123, 17.13], [-9.563, 7.772, 17.135], [1.332, 3.434, 17.146], [0.905, 5.143, 17.147], [-1.3, 7.375, 17.11], [-5.063, 7.186, 18.57], [0.188, 5.885, 18.611], [-10.326, 8.518, 18.566], [-3.759, 8.5, 18.557], [-2.445, 3.265, 18.597], [-9.008, 9.852, 18.57], [-5.522, 8.95, 18.57], [-4.222, 3.701, 18.585], [1.016, 2.414, 18.59], [-2.612, 6.047, 19.299], [2.647, 4.736, 19.28], [-7.841, 7.351, 19.258], [-5.369, 6.181, 19.959], [-0.124, 4.884, 19.991], [-10.618, 7.508, 19.941], [-6.685, 4.866, 19.953], [-1.445, 3.573, 19.98], [-8.007, 10.139, 19.947], [-4.932, 4.418, 19.964], [0.309, 3.131, 19.97], [-6.248, 9.666, 19.939], [-4.357, 6.504, 21.428], [0.889, 5.195, 21.45], [-9.585, 7.813, 21.388], [-3.076, 7.784, 21.416], [-1.757, 2.553, 21.443], [-8.304, 9.096, 21.388], [-1.298, 7.349, 21.434], [0.01, 2.102, 21.41], [-6.534, 8.654, 21.4], [-3.907, 4.737, 21.414], [1.325, 3.425, 21.425], [-5.217, 9.971, 21.395], [-6.119, 6.944, 21.424], [-0.879, 5.638, 21.434], [-11.36, 8.251, 21.41], [-7.435, 5.626, 21.41], [-2.195, 4.321, 21.432], [-8.747, 10.862, 21.423], [-6.011, 4.164, 22.889], [-0.704, 2.855, 22.882], [-7.285, 9.411, 22.849], [-4.671, 5.46, 22.886], [0.596, 4.172, 22.898], [-9.894, 6.796, 22.847], [-6.421, 5.929, 22.884], [-1.169, 4.624, 22.892], [-7.721, 11.168, 22.866], [-3.513, 2.994, 23.592], [-10.04, 9.556, 23.552], [-4.812, 8.24, 23.547], [-2.405, 7.076, 24.274], [-0.983, 1.852, 24.253], [-7.589, 8.41, 24.227], [-3.681, 5.753, 24.272], [1.605, 4.476, 24.271], [-8.897, 7.104, 24.218], [-1.889, 5.345, 24.267], [3.365, 4.018, 24.242], [-7.132, 6.638, 24.254]]}}, {"contact_face": "(100)", "contact_strains_percent": [5.0, 5.0], "area_angstrom2": 61.8, "formula": "As19B104Ga36P21Y10", "electron_barrier_eV": 0.64, "hole_barrier_eV": 1.17, "interface_energy_J_per_m2": 1.38, "k_mesh": [4, 4, 1], "largest_force_eV_per_angstrom": 0.11, "relaxation_settled": true, "thickest_mixed_layer_angstrom": 0.0, "contact_atoms": 114, "contact_atoms_over_3.6_angstrom_from_the_semiconductors": 78, "structure_from_the_learned_potential": {"lattice_angstrom": [[7.861, 0.0, 0.0], [0.0, 7.861, 0.0], [-0.004, -3.909, 42.927]], "species": ["B", "B", "B", "B", "B", "B", "B", "B", "B", "B", "B", "B", "B", "B", "B", "B", "Y", "Y", "B", "B", "B", "B", "B", "B", "B", "B", "P", "P", "P", "P", "Ga", "Ga", "Ga", "Ga", "As", "As", "As", "As", "Ga", "Ga", "Ga", "Ga", "P", "P", "P", "P", "Ga", "Ga", "Ga", "Ga", "As", "As", "As", "As", "Ga", "Ga", "Ga", "Ga", "P", "P", "P", "P", "Ga", "Ga", "Ga", "Ga", "As", "As", "As", "As", "Ga", "Ga", "Ga", "Ga", "P", "P", "P", "P", "Ga", "Ga", "Ga", "Ga", "As", "As", "As", "As", "Ga", "Ga", "Ga", "Ga", "P", "P", "P", "P", "Ga", "Ga", "Ga", "Ga", "As", "As", "As", "P", "B", "B", "B", "B", "B", "B", "B", "B", "Y", "Y", "B", "B", "B", "B", "B", "B", "B", "B", "B", "B", "B", "B", "B", "B", "B", "B", "B", "B", "B", "B", "B", "B", "B", "B", "Y", "Y", "B", "B", "B", "B", "B", "B", "B", "B", "B", "B", "B", "B", "B", "B", "B", "B", "B", "B", "B", "B", "B", "B", "B", "B", "Y", "Y", "B", "B", "B", "B", "B", "B", "B", "B", "B", "B", "B", "B", "B", "B", "B", "B", "B", "B", "B", "B", "B", "B", "B", "B", "Y", "Y"], "cartesian_positions_angstrom": [[6.528, 7.854, -16.654], [2.597, 3.923, -16.654], [1.352, 7.853, -16.652], [5.282, 3.922, -16.652], [3.94, 2.591, -16.568], [0.01, 6.522, -16.568], [0.01, 1.32, -16.563], [3.941, 5.251, -16.563], [6.542, 3.924, -15.413], [2.612, 7.855, -15.413], [5.267, 7.854, -15.412], [1.336, 3.924, -15.412], [0.008, 5.246, -15.276], [3.938, 1.315, -15.276], [3.938, 6.529, -15.273], [0.008, 2.598, -15.273], [0.007, 7.85, -14.332], [3.938, 3.919, -14.332], [6.44, 5.228, -14.162], [2.509, 1.297, -14.162], [2.508, 6.549, -14.161], [6.439, 2.618, -14.161], [5.367, 6.549, -14.16], [1.434, 5.228, -14.161], [1.436, 2.619, -14.16], [5.364, 1.297, -14.161], [2.317, 7.855, -12.671], [6.247, 3.924, -12.671], [1.624, 3.926, -12.668], [5.555, 7.856, -12.668], [7.854, 7.862, -11.336], [3.923, 3.93, -11.336], [0.002, 3.931, -10.996], [3.933, 7.862, -10.996], [3.93, 2.045, -9.751], [-0.0, 1.885, -9.75], [-0.001, 5.976, -9.752], [3.93, 5.816, -9.751], [5.894, 1.964, -8.301], [1.965, 1.963, -8.301], [1.964, 5.895, -8.302], [5.895, 5.894, -8.302], [5.883, -0.003, -6.966], [5.908, 3.929, -6.965], [1.978, 7.859, -6.965], [1.952, 3.929, -6.966], [0.0, 0.0, -5.61], [7.861, 3.931, -5.61], [3.93, 7.862, -5.61], [3.93, 3.931, -5.61], [0.0, 1.965, -4.171], [0.0, 5.896, -4.171], [3.93, 1.965, -4.171], [3.93, 5.896, -4.171], [5.896, 1.965, -2.731], [5.896, 5.896, -2.731], [1.965, 1.965, -2.731], [1.965, 5.896, -2.731], [5.896, 0.0, -1.39], [5.896, 3.931, -1.39], [1.965, 7.862, -1.39], [1.965, 3.931, -1.39], [0.0, 0.0, -0.048], [7.861, 3.931, -0.048], [3.93, 7.862, -0.048], [3.93, 3.931, -0.048], [0.0, 1.965, 1.39], [0.0, 5.896, 1.39], [3.93, 1.965, 1.39], [3.93, 5.896, 1.39], [5.896, 1.965, 2.83], [5.896, 5.896, 2.83], [1.965, 1.965, 2.83], [1.965, 5.896, 2.83], [5.896, 0.0, 4.172], [5.896, 3.931, 4.172], [1.965, 7.862, 4.172], [1.965, 3.931, 4.172], [0.0, 0.0, 5.513], [7.861, 3.931, 5.513], [3.93, 7.862, 5.513], [3.93, 3.931, 5.513], [-0.0, 1.95, 6.96], [0.0, 5.91, 6.954], [3.931, 1.976, 6.978], [3.93, 5.884, 6.956], [5.895, 5.903, 8.376], [1.966, 5.903, 8.377], [5.909, 1.959, 8.399], [1.952, 1.959, 8.399], [5.993, 3.945, 9.737], [1.865, 3.944, 9.737], [5.824, 7.847, 9.756], [2.035, 7.848, 9.756], [3.929, 3.945, 10.82], [7.86, 7.795, 10.912], [3.929, 7.862, 11.264], [7.86, 3.98, 11.289], [3.939, 5.573, 12.581], [3.939, 2.318, 12.586], [0.008, 1.65, 12.59], [0.007, 6.258, 12.673], [6.57, 6.448, 14.183], [1.304, 6.448, 14.185], [2.614, 5.378, 14.214], [5.261, 5.378, 14.217], [2.617, 2.521, 14.219], [5.258, 2.521, 14.222], [6.552, 1.442, 14.222], [1.323, 1.441, 14.224], [3.936, 0.019, 14.368], [0.006, 3.951, 14.371], [6.549, 0.011, 15.311], [1.326, 0.01, 15.312], [2.617, 3.951, 15.314], [5.259, 3.95, 15.315], [3.937, 5.285, 15.434], [0.006, 6.545, 15.438], [3.937, 2.618, 15.438], [0.007, 1.344, 15.444], [5.267, 0.016, 16.602], [2.606, 0.015, 16.604], [1.336, 3.95, 16.606], [6.537, 3.949, 16.608], [3.937, 1.356, 16.677], [3.937, 6.54, 16.678], [0.006, 5.287, 16.68], [0.007, 2.606, 16.682], [6.503, 2.615, 17.846], [2.574, 6.547, 17.846], [6.504, 5.279, 17.846], [2.574, 1.346, 17.845], [1.371, 5.278, 17.847], [5.301, 1.345, 17.846], [1.374, 2.618, 17.848], [5.302, 6.549, 17.847], [0.007, 0.015, 17.795], [3.937, 3.948, 17.794], [0.007, 2.61, 19.029], [3.937, 6.542, 19.031], [6.554, 3.946, 19.073], [2.624, 0.016, 19.074], [1.318, 3.946, 19.076], [5.248, 0.016, 19.076], [0.006, 5.279, 19.032], [3.937, 1.348, 19.032], [3.936, 5.25, 20.259], [0.006, 1.319, 20.258], [5.274, 3.946, 20.277], [1.344, 0.015, 20.277], [3.936, 2.64, 20.261], [0.005, 6.57, 20.261], [2.595, 3.946, 20.281], [6.525, 0.015, 20.282], [2.59, 2.6, 21.481], [6.52, 6.53, 21.481], [2.593, 5.292, 21.481], [6.524, 1.362, 21.481], [5.281, 5.288, 21.481], [1.35, 1.358, 21.481], [5.285, 2.604, 21.482], [1.355, 6.535, 21.482], [3.936, 0.014, 21.483], [0.006, 3.945, 21.483], [3.936, 2.601, 22.678], [0.006, 6.532, 22.678], [2.633, 3.945, 22.705], [6.563, 0.014, 22.705], [5.237, 3.944, 22.71], [1.307, 0.014, 22.71], [3.936, 5.285, 22.683], [0.006, 1.354, 22.684], [0.005, 5.255, 23.883], [3.935, 1.324, 23.883], [1.339, 3.944, 23.937], [5.269, 0.014, 23.937], [0.005, 2.632, 23.887], [3.935, 6.563, 23.887], [6.529, 3.944, 23.941], [2.599, 0.014, 23.941], [6.538, 2.575, 25.116], [2.608, 6.506, 25.116], [6.542, 5.314, 25.116], [2.611, 1.384, 25.116], [1.331, 5.313, 25.116], [5.261, 1.382, 25.116], [1.336, 2.578, 25.117], [5.266, 6.509, 25.117], [0.005, 0.013, 25.167], [3.936, 3.944, 25.167]]}, "structure_relaxed_in_r2scan": {"lattice_angstrom": [[7.861, 0.0, 0.0], [0.0, 7.861, 0.0], [0.002, -3.913, 42.898]], "species": ["B", "B", "B", "B", "B", "B", "B", "B", "B", "B", "B", "B", "B", "B", "B", "B", "Y", "Y", "B", "B", "B", "B", "B", "B", "B", "B", "P", "P", "P", "P", "Ga", "Ga", "Ga", "Ga", "As", "As", "As", "As", "Ga", "Ga", "Ga", "Ga", "P", "P", "P", "P", "Ga", "Ga", "Ga", "Ga", "As", "As", "As", "As", "Ga", "Ga", "Ga", "Ga", "P", "P", "P", "P", "Ga", "Ga", "Ga", "Ga", "As", "As", "As", "As", "Ga", "Ga", "Ga", "Ga", "P", "P", "P", "P", "Ga", "Ga", "Ga", "Ga", "As", "As", "As", "As", "Ga", "Ga", "Ga", "Ga", "P", "P", "P", "P", "Ga", "Ga", "Ga", "Ga", "As", "As", "As", "P", "B", "B", "B", "B", "B", "B", "B", "B", "Y", "Y", "B", "B", "B", "B", "B", "B", "B", "B", "B", "B", "B", "B", "B", "B", "B", "B", "B", "B", "B", "B", "B", "B", "B", "B", "Y", "Y", "B", "B", "B", "B", "B", "B", "B", "B", "B", "B", "B", "B", "B", "B", "B", "B", "B", "B", "B", "B", "B", "B", "B", "B", "Y", "Y", "B", "B", "B", "B", "B", "B", "B", "B", "B", "B", "B", "B", "B", "B", "B", "B", "B", "B", "B", "B", "B", "B", "B", "B", "Y", "Y"], "cartesian_positions_angstrom": [[6.503, 7.858, -16.681], [2.572, 3.927, -16.681], [1.368, 7.858, -16.68], [5.298, 3.927, -16.68], [3.936, 2.591, -16.615], [0.006, 6.522, -16.615], [0.006, 1.329, -16.611], [3.936, 5.26, -16.611], [6.528, 3.927, -15.432], [2.597, 7.858, -15.432], [5.274, 7.858, -15.432], [1.344, 3.927, -15.432], [0.005, 5.258, -15.288], [3.936, 1.327, -15.288], [3.936, 6.526, -15.286], [0.005, 2.595, -15.286], [0.005, 7.857, -14.338], [3.935, 3.926, -14.338], [6.435, 5.222, -14.177], [2.505, 1.291, -14.177], [2.504, 6.565, -14.177], [6.434, 2.634, -14.177], [5.367, 6.564, -14.178], [1.436, 5.223, -14.178], [1.437, 2.633, -14.178], [5.366, 1.292, -14.178], [2.327, 7.86, -12.655], [6.257, 3.929, -12.655], [1.612, 3.929, -12.657], [5.542, 7.86, -12.657], [7.862, 7.86, -11.339], [3.932, 3.931, -11.339], [0.004, 3.93, -10.972], [3.935, 7.86, -10.972], [3.932, 2.05, -9.739], [0.002, 1.88, -9.738], [0.002, 5.981, -9.738], [3.932, 5.81, -9.738], [5.897, 1.965, -8.298], [1.967, 1.964, -8.298], [1.966, 5.896, -8.297], [5.897, 5.895, -8.297], [5.881, 0.0, -6.954], [5.911, 3.93, -6.954], [1.98, 7.862, -6.954], [1.951, 3.93, -6.954], [0.0, 0.0, -5.61], [7.861, 3.931, -5.61], [3.93, 7.862, -5.61], [3.93, 3.931, -5.61], [0.0, 1.965, -4.171], [0.0, 5.896, -4.171], [3.93, 1.965, -4.171], [3.93, 5.896, -4.171], [5.896, 1.965, -2.731], [5.896, 5.896, -2.731], [1.965, 1.965, -2.731], [1.965, 5.896, -2.731], [5.896, 0.0, -1.39], [5.896, 3.931, -1.39], [1.965, 7.862, -1.39], [1.965, 3.931, -1.39], [0.0, 0.0, -0.048], [7.861, 3.931, -0.048], [3.93, 7.862, -0.048], [3.93, 3.931, -0.048], [0.0, 1.965, 1.39], [0.0, 5.896, 1.39], [3.93, 1.965, 1.39], [3.93, 5.896, 1.39], [5.896, 1.965, 2.83], [5.896, 5.896, 2.83], [1.965, 1.965, 2.83], [1.965, 5.896, 2.83], [5.896, 0.0, 4.172], [5.896, 3.931, 4.172], [1.965, 7.862, 4.172], [1.965, 3.931, 4.172], [0.0, 0.0, 5.513], [7.861, 3.931, 5.513], [3.93, 7.862, 5.513], [3.93, 3.931, 5.513], [0.001, 1.951, 6.949], [0.001, 5.912, 6.945], [3.931, 1.979, 6.967], [3.931, 5.883, 6.946], [5.897, 5.903, 8.382], [1.966, 5.903, 8.383], [5.91, 1.962, 8.405], [1.953, 1.961, 8.405], [5.997, 3.947, 9.732], [1.868, 3.947, 9.732], [5.827, 7.851, 9.747], [2.038, 7.852, 9.747], [3.933, 3.943, 10.811], [7.863, 7.789, 10.9], [3.933, 7.863, 11.255], [7.864, 3.988, 11.289], [3.937, 5.569, 12.573], [3.937, 2.315, 12.572], [0.007, 1.645, 12.581], [0.006, 6.266, 12.67], [6.584, 6.443, 14.212], [1.291, 6.444, 14.212], [2.614, 5.373, 14.246], [5.261, 5.371, 14.246], [2.626, 2.52, 14.254], [5.25, 2.52, 14.255], [6.557, 1.444, 14.257], [1.319, 1.443, 14.257], [3.938, 0.018, 14.366], [0.007, 3.946, 14.37], [6.532, 0.007, 15.329], [1.343, 0.006, 15.331], [2.604, 3.95, 15.337], [5.271, 3.949, 15.339], [3.938, 5.296, 15.461], [0.008, 6.541, 15.47], [3.938, 2.608, 15.469], [0.008, 1.35, 15.474], [5.268, 0.011, 16.652], [2.607, 0.012, 16.656], [1.34, 3.947, 16.66], [6.534, 3.947, 16.664], [3.939, 1.374, 16.718], [3.939, 6.518, 16.718], [0.008, 5.305, 16.716], [0.009, 2.581, 16.725], [6.5, 2.6, 17.868], [2.572, 6.533, 17.866], [6.505, 5.291, 17.868], [2.573, 1.355, 17.865], [1.372, 5.287, 17.868], [5.305, 1.351, 17.865], [1.378, 2.604, 17.868], [5.306, 6.537, 17.867], [0.007, 0.013, 17.775], [3.937, 3.947, 17.774], [0.008, 2.586, 19.02], [3.938, 6.518, 19.023], [6.554, 3.945, 19.063], [2.626, 0.014, 19.066], [1.32, 3.945, 19.069], [5.248, 0.014, 19.071], [0.008, 5.3, 19.029], [3.939, 1.37, 19.024], [3.938, 5.25, 20.269], [0.008, 1.319, 20.268], [5.292, 3.944, 20.295], [1.363, 0.013, 20.297], [3.938, 2.636, 20.273], [0.008, 6.566, 20.276], [2.582, 3.944, 20.3], [6.51, 0.014, 20.303], [2.586, 2.594, 21.472], [6.516, 6.524, 21.473], [2.59, 5.295, 21.473], [6.521, 1.366, 21.473], [5.286, 5.291, 21.472], [1.355, 1.362, 21.472], [5.291, 2.598, 21.472], [1.361, 6.528, 21.473], [3.937, 0.013, 21.473], [0.006, 3.942, 21.473], [3.938, 2.586, 22.641], [0.008, 6.516, 22.641], [2.63, 3.944, 22.673], [6.561, 0.014, 22.672], [5.243, 3.944, 22.678], [1.312, 0.014, 22.677], [3.938, 5.299, 22.648], [0.008, 1.368, 22.648], [0.008, 5.253, 23.873], [3.938, 1.323, 23.873], [1.365, 3.944, 23.921], [5.295, 0.013, 23.921], [0.008, 2.631, 23.879], [3.938, 6.562, 23.878], [6.509, 3.944, 23.925], [2.579, 0.013, 23.924], [6.526, 2.575, 25.076], [2.595, 6.506, 25.076], [6.529, 5.314, 25.076], [2.599, 1.383, 25.076], [1.347, 5.312, 25.075], [5.278, 1.382, 25.075], [1.351, 2.576, 25.076], [5.282, 6.507, 25.076], [0.007, 0.012, 25.166], [3.937, 3.942, 25.166]]}}], "notes_on_the_results": {"notes": ["in cells 1 and 2 the two interfaces together are rich in the semiconductor's anions, as the search could choose among a face's endings and add atoms; a real contact with fewer to draw on could have another barrier", "the search could add or remove atoms at the chemical potentials given, as if from a reservoir, and the interface energy includes what that gained; had the two crystals been their only source, with pure elements left over or the alloy's proportions shifted, the same cells would give 2.14 J/m², or less if those elements reacted in turn", "along (001) this ordered alloy is a stack of pure planes, and the search tried only three of each face's four endings, so which parent compound's layer meets the contact, and a surplus of up to a plane, may come from that limit or from only a slight preference"]}, "run_times": ["structure search with the learned potential PET-MAD, 3 runs (127 to 235 atoms): 669 to 1,098 s each on 16 vCPUs (AMD EPYC).", "r²SCAN relaxation in our DFT code, 2 runs (190 to 235 atoms): 122 to 908 s each on 16 vCPUs (AMD EPYC).", "r²SCAN single point in our DFT code (235 atoms): 3,135 s on 16 vCPUs (Intel Xeon).", "r²SCAN single point in our DFT code (190 atoms): 583 s on 16 vCPUs (Intel Xeon)."]}